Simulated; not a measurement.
{"formula": "PdGeO4", "space_group": "C2/m", "property": "Seebeck coefficient against doping and temperature", "of": {"carriers": "holes"}, "method": {"name": "Boltzmann equation at a constant relaxation time, on r²SCAN's bands with spin–orbit coupling and without rVV10", "program": "The DFT code and BoltzTraP2 26.3.1", "known_error": "In our only tests with gaps over 1 eV in r²SCAN, on three oxides and TiCoSb, whose gaps reach 2.2 eV, it fell short of all 14 measured coefficients, typically by a third."}, "notes": ["BoltzTraP2 interpolated the bands from 610 k-points that symmetry leaves distinct, and misses further points near the edges by about 1 meV.", "Each mass is that of one parabolic band with as many holes and the same conductivity or Seebeck coefficient.", "The values without an axis are for grains of all orientations side by side. In so low a symmetry the axes are the conductivity's principal ones, which are found anew at each doping and temperature.", "While one sign of carrier conducts, the coefficient depends on how the relaxation time changes with energy, and not on its length. The second set of values has scattering in proportion to the density of states, which in doped crystals missed measurements by more, nearly always falling short, and sometimes had the wrong sign.", "Doping only moves the Fermi level in the static crystal's bands, which is crude at 10²¹ per cm³. Phonon drag and polarons are left out, and whether the crystal can be so doped or so heated isn't calculated.", "The remaining notes are on the crystal's structure and ground state.", "In our tests on compounds of Rh, Ir, Pd, Pt or Au with oxygen or a halogen, the gap in r²SCAN+rVV10 was typically 30 to 50% narrower than HSE06's, which may itself be too wide."], "caution": "Some of these results are doubtful; see the notes after them.", "values": {"net_doping_per_cm3": [1e+18, 1e+19, 1e+20, 1e+21], "seebeck_coefficient_microvolt_per_K": {"300 K": [682, 484, 290, 120], "600 K": [773, 574, 377, 188], "900 K": [824, 626, 428, 235]}, "seebeck_coefficient_with_scattering_by_density_of_states_microvolt_per_K": {"300 K": [619, 421, 230, 80], "600 K": [716, 517, 321, 138], "900 K": [767, 569, 372, 181]}, "seebeck_coefficient_by_axis_microvolt_per_K": {"best conducting": {"300 K": [687, 490, 295, 124], "600 K": [775, 577, 379, 188], "900 K": [819, 621, 423, 228]}, "second": {"300 K": [667, 469, 274, 106], "600 K": [761, 563, 366, 181], "900 K": [820, 622, 425, 234]}, "third": {"300 K": [684, 486, 291, 120], "600 K": [778, 580, 383, 196], "900 K": [845, 647, 450, 260]}}, "conductivity_over_relaxation_time_1e18_per_ohm_m_s": {"300 K": [0.012, 0.12, 1.2, 11], "600 K": [0.01, 0.1, 1.0, 9.6], "900 K": [0.0088, 0.088, 0.87, 8.3]}, "conductivity_over_relaxation_time_by_axis_1e18_per_ohm_m_s": {"best conducting": {"300 K": [0.021, 0.21, 2.1, 20], "600 K": [0.019, 0.19, 1.9, 18], "900 K": [0.016, 0.16, 1.6, 16]}, "second": {"300 K": [0.0084, 0.084, 0.82, 6.8], "600 K": [0.0065, 0.065, 0.64, 5.8], "900 K": [0.0054, 0.054, 0.53, 5.0]}, "third": {"300 K": [0.0056, 0.056, 0.56, 5.2], "600 K": [0.005, 0.05, 0.49, 4.7], "900 K": [0.0045, 0.045, 0.45, 4.4]}}, "undoped_seebeck_coefficient_microvolt_per_K": {"900 K": -461}, "undoped_seebeck_coefficient_with_scattering_by_density_of_states_microvolt_per_K": {"900 K": -732}, "undoped_seebeck_coefficient_by_axis_microvolt_per_K": {"best conducting": {"900 K": -510}, "second": {"900 K": -730}, "third": {"900 K": 1012}}, "undoped_conductivity_over_relaxation_time_1e18_per_ohm_m_s": {"900 K": 0.0002}, "undoped_conductivity_over_relaxation_time_by_axis_1e18_per_ohm_m_s": {"best conducting": {"900 K": 0.0004}, "second": {"900 K": 0.00015}, "third": {"900 K": 4.1e-05}}, "undoped_carriers_of_each_sign_per_cm3": {"900 K": 6900000000000000.0}, "fermi_level_below_the_valence_band_top_eV": {"300 K": [-0.14, -0.08, -0.02, 0.07], "600 K": [-0.34, -0.22, -0.1, 0.04], "900 K": [-0.56, -0.38, -0.2, -0.01]}, "conductivity_mass_in_electron_masses": {"300 K": [2.4, 2.4, 2.4, 2.6], "600 K": [2.8, 2.8, 2.8, 2.9], "900 K": [3.2, 3.2, 3.2, 3.4]}, "seebeck_mass_in_electron_masses": {"300 K": [4.3, 4.3, 4.3, 4.5], "600 K": [4.3, 4.3, 4.3, 4.3], "900 K": [4.3, 4.3, 4.3, 4.3]}, "highest_power_factor_over_relaxation_time_1e10_W_per_m_K2_s": {"300 K": 16, "600 K": 34, "900 K": 46}, "doping_at_that_power_factor_per_cm3": {"300 K": 7e+20, "600 K": 1e+21, "900 K": 1e+21}, "seebeck_coefficient_at_that_power_factor_microvolt_per_K": {"300 K": 140, "600 K": 188, "900 K": 235}, "gap_of_these_bands_eV": 1.85}, "structure": {"cell": {"a": 8.943, "b": 2.937, "c": 5.132, "beta": 101}, "sites": [["Pd", "2a", 0, 0, 0], ["Ge", "2d", 0, 0.5, 0.5], ["O", "4i", 0.1097, 0, 0.3792], ["O", "4i", 0.3891, 0, 0.1441]], "relaxed_in": "r²SCAN+rVV10", "starting_structure": "a calculated one from the Alexandria database"}, "ground_state": {"method": "r²SCAN+rVV10", "program": "dft", "energy_above_hull_meV_per_atom": 95, "magnetic_order": "none"}, "notes_on_the_results": {"notes": ["The bands have a gap of 1.85 eV, against a gap of 1.84 eV without spin–orbit coupling.", "Within 0.3 eV of their top, the valence bands have maxima at a point near k = (0, 0.35, 0.5) (2 valleys). Here k is in the reciprocal axes of the conventional cell. Valleys with a barrier of under 15 meV between them count as one.", "The undoped values hang on the gap, and the coefficient above all on the assumption that electrons and holes have the same relaxation time. At 900 K they hold only for a perfect crystal, since a real one's defects can outnumber so few carriers. At 900 K the coefficient can be tens of μV/K off, since the sums count no state over 18 kT from the Fermi level. At 300 and 600 K the gap is too wide for the sums to give them.", "The highest power factor is sought among the dopings of 10¹⁷ to 10²¹ per cm³ that give the coefficient the carriers' own sign, and leave the Fermi level within 0.5 eV of the gap. At 600 and 900 K it is still rising at one of those limits."]}, "run_times": {"this_property": ["r²SCAN single point, 2 runs (6 atoms): 5 s (128 k-points) and 9 s (648 k-points) on 4 vCPUs (AMD EPYC).", "r²SCAN single point with band energies, 3 runs (6 atoms, 128 k-points): from 6 s (bands at 45 k-points) to 8 s (bands at 235 k-points) on 4 vCPUs (AMD EPYC), summing to 20 s.", "r²SCAN+SOC single point with band energies, 3 runs (6 atoms, 128 k-points): from 10 s (bands at 181 k-points) to 17 s (bands at 303 k-points) on 16 vCPUs (Intel Xeon), summing to 38 s.", "BoltzTraP2, band interpolation and Boltzmann transport (6 atoms, 6 bands, 610 irreducible k-points): 12 s on 4 vCPUs (AMD EPYC).", "BoltzTraP2, band interpolation and search for valleys (6 atoms, 6 bands, 610 irreducible k-points): 8 s on 4 vCPUs (AMD EPYC).", "Together these used 14 vCPU-minutes."]}}